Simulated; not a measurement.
{"formula": "LuRh3B", "space_group": "Pm-3m", "property": "surface energy and work function", "of": {"face": "(1 1 1)", "terminations": ["B, with LuRh3 at 1.20 Å beneath it as cut", "LuRh3, with B at 1.20 Å beneath it as cut"]}, "method": {"name": "r²SCAN on a slab", "program": "dft", "known_error": "In our r²SCAN tests on four faces of Fe and Ni, work functions were 0.25 to 1.0 eV too low, and Fe's mean surface energy matched measurement; other magnets' are untested."}, "notes": ["The slab was started in the crystal's magnetic order, and no other was tried at the face.", "The surface stress is rough: in our test on one face of a metal, it went from 0.8 to 1.9 N/m with the mesh and the thickness.", "The cut breaks 20.2 Lu–Rh (2.93 Å), 20.2 Rh–Rh (2.93 Å) and 10.1 Rh–B (2.07 Å) bonds per nm², for the two new faces together.", "The slab's two sides differ, so its energy and stress are their means, and any pair of numbers is in the order of the terminations.", "The slab is bare and stoichiometric. A learned potential (PET-OMat) chose its cut and starting positions, from which r²SCAN relaxed it, with its middle held. A reconstruction may have been missed, and no other thickness was tried."], "caution": "The crystal's structure or ground state is in some doubt; see the notes after the results.", "structure": {"cell": {"a": 4.142}, "sites": [["Lu", "1a", 0, 0, 0], ["Rh", "3c", 0, 0.5, 0.5], ["B", "1b", 0.5, 0.5, 0.5]], "relaxed_in": "r²SCAN", "starting_structure": "a measured one from the Crystallography Open Database", "slab": {"atoms": 25, "thickness_A": 12.0, "surface_cell": {"a": 5.86, "b": 5.86, "gamma": 60.0}}}, "values": {"mean_surface_energy_J_per_m2": 2.3, "work_function_eV": [4.84, 4.49], "mean_tensile_surface_stress_averaged_over_directions_N_per_m": 1.7, "outer_atoms_move_out_from_slab_middle_A": [{"B": -0.11}, {"Lu": -0.08, "Rh": -0.11}]}, "ground_state": {"method": "r²SCAN", "program": "dft", "energy_above_hull_meV_per_atom": 0, "magnetic_order": "ferromagnetic", "kind_of_order_is_decided_in_this_method": false}, "notes_on_the_results": {"notes": ["Another cut of this face gives 2.31 J/m².", "The remaining notes are on the crystal's structure and ground state.", "The magnetic order is undecided, since the lowest states are too close to rank with confidence. DFT often gives a metal weak moments that the real one lacks, so this one's may not be real."]}, "run_times": {"this_property": ["The learned potential PET-OMat, first guess at the structure, which DFT may not use (5 atoms): 10 s on 4 vCPUs (AMD EPYC).", "The learned potential PET-OMat, screening and relaxations of candidate slabs, 3 runs (at most 96 atoms): from 29 s (1 face) to 70 s (7 faces) on 16 vCPUs (AMD EPYC), summing to 2.5 min.", "r²SCAN relaxation in a fixed cell (15 atoms, 81 k-points, spin-polarised, cell with vacuum, 5 steps): 2.6 min on 4 vCPUs (Intel Xeon Platinum 8259CL).", "r²SCAN relaxation in a fixed cell, 2 runs (spin-polarised, cell with vacuum, 5 steps): 7 s (40 atoms, 35 k-points) and 9 s (50 atoms, 28 k-points) on one H100 GPU.", "r²SCAN relaxation in a fixed cell (40 atoms, 35 k-points, spin-polarised, cell with vacuum, 5 steps): 3.2 min on 16 vCPUs (Intel Xeon 6975P-C).", "r²SCAN single point, 7 runs: from 31 s (5 atoms, 3,136 k-points, spin-polarised) to 4.6 min (10 atoms, 1,610 k-points, spin-polarised) on 4 vCPUs, summing to 13 min.", "r²SCAN single point, 2 runs (spin-polarised): 3.4 min (10 atoms, 1,680 k-points) and 4.4 min (50 atoms, 60 k-points, cell with vacuum) on 16 vCPUs (AMD EPYC).", "r²SCAN single point (10 atoms, 1,680 k-points, spin-polarised): 8 s on one H100 GPU.", "r²SCAN relaxation in a fixed cell, 2 runs (spin-polarised, cell with vacuum, 5 steps): 50 s (25 atoms, 49 k-points) and 54 s (20 atoms, 63 k-points) on 16 vCPUs (AMD EPYC).", "r²SCAN single point, 2 runs (spin-polarised, cell with vacuum): 47 s (25 atoms, 100 k-points) and 90 s (20 atoms, 140 k-points) on 16 vCPUs (AMD EPYC).", "r²SCAN single point, 4 runs (5 atoms, spin-polarised): from 2.0 min (2,800 k-points) to 2.8 min (3,220 k-points) on 4 vCPUs (AMD EPYC), summing to 9.6 min.", "Together these used 6.3 vCPU-hours and 24 s of an H100.", "These runs were for 5 cuts of its faces together."]}}